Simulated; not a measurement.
{"formula": "Ba2InNbO6", "space_group": "Fm-3m", "property": "vacancy", "of": {"defect": "Ba vacancy", "charge": 0}, "method": {"name": "r²SCAN supercell, relaxed in a fixed cell", "program": "dft", "known_error": "In 25 pure metals the vacancy's energy was 0.3 eV from the measured one on average and up to 1.1 eV off, and five vacancies other than O's in compounds with a gap were 0.2 to 1.1 eV too low; no alloy or metallic compound was checked, and of magnetic compounds only two oxides, whose O vacancies were 0.3 and 0.9 eV too high."}, "notes": ["It is in a supercell of 60 atoms that repeats every 10.2 Å.", "In the compound the chemical potential of Ba is at most its element's, and wherever it is lower, the vacancy costs less by as much.", "Only the neutral defect was calculated, though in a crystal with a gap a charged one may cost less.", "The remaining notes are on the crystal's structure and ground state.", "In a wide-gap oxide of Ti, V, Nb, Ta, Mo or W, the gap in r²SCAN is typically 0 to 15% below the measured edge of absorption, by our tests."], "caution": "Some of these results are doubtful; see the notes after them.", "structure": {"cell": {"a": 8.307}, "sites": [["Ba", "8c", 0.25, 0.25, 0.25], ["In", "4a", 0, 0, 0], ["Nb", "4b", 0.5, 0.5, 0.5], ["O", "24e", 0.2603, 0, 0]], "relaxed_in": "r²SCAN", "starting_structure": "a calculated one from the Materials Project"}, "values": {"formation_energy_with_its_atom_put_in_its_element_eV": 9.76, "the_same_with_no_atom_moved_eV": 10.62, "element_as": "bcc Ba (space group Im-3m)", "change_of_net_moment_muB": 2.0}, "ground_state": {"method": "r²SCAN", "program": "dft", "energy_above_hull_meV_per_atom": 0, "magnetic_order": "none"}, "notes_on_the_results": {"notes": ["Relaxing moves the nearest atoms: 12 O by 0.10 Å outwards.", "The crystal's gap in r²SCAN is 4.04 eV, and the vacancy leaves 2.0 holes in the valence band or near it. Electrons or holes crowd the band of so small a cell, and an estimate of that, 0.04 eV, has been taken off the energy.", "Many real oxides, nitrides and halides trap a hole on one or two anions beside a cation's vacancy, and a functional without exact exchange tends to spread it. So such a vacancy's empty levels may lie much deeper in the gap, and nothing here shows that it is a shallow acceptor.", "A learned potential (PET-OMat) gave DFT its first guess, and found no other low minimum by pushing the atoms around this vacancy. Two further starting structures for DFT had a new bond between two of the vacancy's anions. Those gave no clearly lower form. Also relaxed: the same site from a starting structure with bonded anions, 0.25 eV higher (its largest move is O's 1.47 Å and its shortest new contact is O–O at 1.48 Å); the same site from a starting structure with bonded anions, 0.80 eV higher (its largest move is O's 1.66 Å, its shortest new contact is O–O at 1.51 Å and its highest filled level lies about 0.3 eV above the valence band)."]}, "run_times": {"this_property": ["The learned potential PET-OMat, relaxations of a supercell with a vacancy (59 atoms, 1 defect position): 42 s on 16 vCPUs (Intel Xeon).", "r²SCAN relaxation in a fixed cell, 5 runs (8 k-points): from 17 s (60 atoms, 6 steps) to 39 s (59 atoms, 11 steps) on 16 vCPUs (AMD EPYC), summing to 2.4 min.", "r²SCAN single point, 10 runs (59 atoms, spin-polarised): from 18 s (8 k-points) to 44 s (3×3×3 k-mesh) on 16 vCPUs (AMD EPYC), summing to 4.5 min.", "r²SCAN single point, 2 runs (10 atoms): 4 s (48 k-points) and 8 s (162 k-points) on 4 vCPUs (AMD EPYC).", "Together these used 2.1 vCPU-hours.", "Its runs, timed or not, include those on the perfect crystal, but not any shared ones behind its element's energy."]}}